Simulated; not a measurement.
{"formula": "MgCu9Sb2", "space_group": "R-3m", "property": "orbital make-up of the electronic states", "method": {"name": "r²SCAN, with Löwdin's projections of the states", "program": "our DFT code", "known_error": "In our tests on 61 crystals, our DFT code and VASP agreed within 0.05 eV on a centre and 1 point on a share nine times in ten, but another choice of orbitals often changes a share by 10 to 60% of itself, and typically moves a centre by 0.1 eV, or by 0.3 for an early metal's d and 0.7 for a metal's p."}, "notes": ["Our DFT code projects the states on free atoms' orbitals, made orthogonal by Löwdin's method, and our own script averages over energy, so counts and shares are approximate.", "A shell's centre is the mean energy of the middle 80% of its filled states, over all its element's atoms, and its marks are the means around their 10% and 90% points. Its count includes its share of the bonds, so a formally empty shell has one too.", "Energies are from the Fermi level, and states are counted down to −12 eV, or −17 for Sb 5s and Sb 5p. A shell may have gaps between its marks, so its centre is a mean and needn't be a level. Weight in a distant band can pull a mark far out, and the centre too.", "Densities of states are of both spins, and are converged to about 5%, except beside narrow peaks and in dips. Those at the Fermi level are averaged over about 0.1 eV, so beside a steep edge they take in its tail.", "These states are calculated without spin–orbit coupling, which would split Sb 5p."], "caution": "Some of these results are doubtful; see the notes after them.", "values": {"filled_shells": {"Cu 3d": {"electrons_per_atom": 9.8, "centre_eV": -3.08, "lower_mark_eV": -4.5, "upper_mark_eV": -1.9}, "Sb 5s": {"electrons_per_atom": 1.8, "centre_eV": -9.33, "lower_mark_eV": -11.7, "upper_mark_eV": -2.2}, "Sb 5p": {"electrons_per_atom": 3.7, "centre_eV": -3.91, "lower_mark_eV": -7.0, "upper_mark_eV": -0.7}}, "states_at_the_fermi_level_per_eV_per_atom": 0.25, "mean_states_per_eV_per_atom_in_ranges_from_the_fermi_level": {"−1.5 to 0 eV": 0.45, "−0.3 to 0 eV": 0.31, "0 to 0.3 eV": 0.28, "0 to 1.5 eV": 0.32}, "shares_at_the_fermi_level_percent": {"Sb 5p": 28, "Cu 3d": 22, "Sb 5s": 1, "the rest": 48}, "states_at_the_fermi_level_per_eV_per_atom_of_its_element": {"Cu 3d": 0.075, "Sb 5s": 0.022, "Sb 5p": 0.42}}, "structure": {"cell": {"a": 4.951, "c": 24.805}, "sites": [["Mg", "3a", 0, 0, 0], ["Cu", "3b", 0, 0, 0.5], ["Cu", "6c", 0, 0, 0.3325], ["Cu", "18h", 0.1669, 0.8331, 0.2523], ["Sb", "6c", 0, 0, 0.1279]], "relaxed_in": "r²SCAN", "starting_structure": "a calculated one from the Alexandria database"}, "ground_state": {"method": "r²SCAN", "program": "our DFT code", "energy_above_hull_meV_per_atom": 142, "magnetic_order": "none"}, "notes_on_the_results": {"notes": ["Within 1.5 eV of the Fermi level the density of states, per eV and atom and averaged over about 0.1 eV, is highest (0.78) at −1.35 eV. Within 1.5 eV of the Fermi level it is lowest (0.22) at the upper end of that range.", "The rest of the states lies in shells that aren't named, such as most elements' outer s, or in no orbital, as between the atoms. At the Fermi level it is so large that the named shells are a poor description. Most metals' empty p shells aren't projected on, so their neighbours' counts and shares take in part of that weight."]}, "run_times": {"this_property": ["Our DFT code, r²SCAN single point with density of states (12 atoms, 9×9×9 k-mesh, 16×16×16 k-mesh for the density of states): 1.8 min on 16 vCPUs (Intel Xeon)."]}}